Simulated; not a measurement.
{"formula": "BaMn2(P2O7)2", "space_group": "P-1", "property": "lattice thermal conductivity", "of": {"temperature_K": 300}, "method": {"name": "the phonons' Boltzmann equation with three-phonon, four-phonon and isotope scattering but none by spins, and wave-like tunnelling between branches, on forces from r²SCAN+U", "program": "The DFT code, phono3py 4.13 and FourPhonon 1.3, with our own scripts for the force constants", "known_error": "In our test of r²SCAN near 300 K on 44 crystals that are bonded in three dimensions, it lay typically 13% above single crystals' measured values and 50% above polycrystals', and one in ten was off by a factor of 2. None of those was a metal or a magnet, or held hydrogen."}, "notes": ["The crystal is taken as perfectly ordered, and any mixing of its elements on one kind of site, as in a solid solution, would usually lower the conductivity, and greatly if their masses differ widely.", "The conductivity is a mean over directions, for the perfect lattice as it is at 0 K, whether or not that survives to this temperature.", "The force constants were fitted to the forces in 142 randomly displaced supercells, with Born charges found by perturbation theory with PBEsol+U, on the crystal as relaxed in that, with a U of 3.9 eV on Mn.", "The forces are those of the antiferromagnetic state that was calculated, at 0 K. Heat that the spins carry is left out, and so is their scattering of phonons. That scattering would lower the lattice's part, above all where the spins are disordered. In our test at 300 K, MnF₂, MnO and MnTe, and NiO and Fe₂O₃ with a U, came out at 0.7 to 1.4 times their measured conductivities, but Cr₂O₃ at 3.4 times.", "The strongest bonds set the cubic forces' share, which says little of a loosely held atom.", "The carriers' medians are weighted by the heat that each mode carries, and that of the free path needn't be the product of the other two. These medians follow whichever modes still carry the heat, so more scattering can raise them.", "Branches are counted from the lowest at each wavevector.", "The phonons' mesh has 245 wavevectors, and a listed mode's share of the heat is that of all its equivalent wavevectors together. The modes nearest Γ also stand for the longer waves that the mesh misses, so their shares, and those of the lowest frequencies, depend on the mesh.", "Tunnelling between branches is in the conductivity, and is left out of the shares of the heat and of the medians.", "The heat capacity and the diffusivity too are the vibrations' alone.", "Wavevectors q are in the reciprocal axes of the conventional cell.", "The remaining notes are on the crystal's structure and ground state.", "In our tests on oxides, the gap in r²SCAN with a U missed measured ones by 0.5 eV on average, and was about as often too wide as too narrow.", "r²SCAN+U can choose the wrong magnetic order, or give one to a crystal that really has none."], "structure": {"cell": {"a": 6.038, "b": 6.101, "c": 8.196, "alpha": 96.87, "beta": 100.2, "gamma": 105.08}, "sites": [["Ba", "1a", 0, 0, 0], ["Mn", "2i", 0.3798, 0.6918, 0.2324], ["P", "2i", 0.1764, 0.4697, 0.8028], ["P", "2i", 0.4797, 0.2448, 0.3356], ["O", "2i", 0.0726, 0.6872, 0.269], ["O", "2i", 0.2028, 0.647, 0.9546], ["O", "2i", 0.2558, 0.6036, 0.6566], ["O", "2i", 0.3164, 0.3664, 0.2372], ["O", "2i", 0.3288, 0.3059, 0.836], ["O", "2i", 0.4339, 0.0157, 0.2172], ["O", "2i", 0.4532, 0.2299, 0.5105]], "relaxed_in": "r²SCAN+U (U = 1.7 eV on Mn)", "starting_structure": "a guess, made by putting other elements into another crystal's structure, and relaxing or resizing it with learned potentials"}, "values": {"conductivity_W_per_m_K": 3.0, "conductivity_by_axis_W_per_m_K": {"a": 3.5, "b": 3.5, "c": 2.1}, "principal_conductivities_W_per_m_K": [2.1, 3.2, 3.7], "isotopically_pure_conductivity_W_per_m_K": 3.0, "conductivity_in_100_nm_grains_W_per_m_K": 2.4, "conductivity_by_axis_within_one_100_nm_grain_W_per_m_K": {"a": 2.9, "b": 2.9, "c": 1.6}, "frequency_below_which_heat_is_carried_in_100_nm_grains_cm-1": {"50%": 87, "90%": 318}, "percent_of_heat_by_the_lowest_three_branches_in_100_nm_grains": 47, "lattice_thermal_diffusivity_mm2_per_s": 1.5, "isochoric_heat_capacity_MJ_per_m3_K": 2.0, "heat_carriers": {"median_free_path_nm": 12, "median_speed_km_per_s": 2.6, "median_lifetime_ps": 5.2, "percent_of_heat_capacity_that_carries_half_the_heat": 1.5}, "frequency_below_which_heat_is_carried_cm-1": {"50%": 73, "90%": 294}, "percent_of_heat_by_frequency_cm-1": {"0 to 50": 32, "50 to 100": 31, "100 to 150": 15, "150 to 200": 5, "200 to 250": 4, "250 to 300": 4, "300 to 350": 3, "350 to 400": 2, "over 400": 5}, "percent_of_heat_by_branch": {"1": 14, "2": 26, "3": 16, "4": 6, "5": 4, "6": 4, "7 to 63": 30}, "modes_that_carry_the_most_heat": [{"branch": 2, "at": "q = (0, 0, 1/5)", "equivalent_wavevectors": 2, "frequency_cm-1": 27, "speed_km_per_s": 3.1, "lifetime_ps": 49, "percent_of_heat": 3.7}, {"branch": 3, "at": "q = (0, 1/7, 0)", "equivalent_wavevectors": 2, "frequency_cm-1": 53, "speed_km_per_s": 6.2, "lifetime_ps": 12, "percent_of_heat": 3.3}, {"branch": 1, "at": "q = (0, 0, 1/5)", "equivalent_wavevectors": 2, "frequency_cm-1": 23, "speed_km_per_s": 2.6, "lifetime_ps": 53, "percent_of_heat": 2.9}, {"branch": 2, "at": "q = (1/7, 0, 0)", "equivalent_wavevectors": 2, "frequency_cm-1": 30, "speed_km_per_s": 3.6, "lifetime_ps": 23, "percent_of_heat": 2.4}, {"branch": 1, "at": "q = (0, 1/7, 0)", "equivalent_wavevectors": 2, "frequency_cm-1": 27, "speed_km_per_s": 3.2, "lifetime_ps": 28, "percent_of_heat": 2.1}, {"branch": 2, "at": "q = (1/7, 0, −1/5)", "equivalent_wavevectors": 2, "frequency_cm-1": 37, "speed_km_per_s": 3.6, "lifetime_ps": 20, "percent_of_heat": 1.9}, {"branch": 3, "at": "q = (1/7, 0, 0)", "equivalent_wavevectors": 2, "frequency_cm-1": 51, "speed_km_per_s": 4.8, "lifetime_ps": 11, "percent_of_heat": 1.9}, {"branch": 1, "at": "q = (1/7, 0, 0)", "equivalent_wavevectors": 2, "frequency_cm-1": 26, "speed_km_per_s": 3.1, "lifetime_ps": 24, "percent_of_heat": 1.8}], "heat_capacity_weighted_anharmonic_linewidth_percent_of_frequency": 1.6, "cubic_forces_at_classical_thermal_displacements_percent_of_harmonic": 13, "four_phonon_percent_of_heat_carrying_phonons_scattering": 7, "tunnelling_percent_of_conductivity": 9}, "ground_state": {"method": "r²SCAN+U", "program": "dft", "energy_above_hull_meV_per_atom": 0, "magnetic_order": "antiferromagnetic"}, "notes_on_the_results": {"notes": ["The direction of the lowest principal value lies 3° from c.", "The conductivity would be 7% higher without four-phonon scattering, and unchanged in the relaxation-time approximation.", "Our own correction for the longest sound waves, which phono3py's mesh samples poorly, gives 14% of the conductivity.", "The grains' walls are taken to scatter every phonon. The conductivity in grains includes 0.27 W/(m K) of tunnelling, which was calculated again with the walls' scattering added to the modes' widths. The values by axis within one grain include tunnelling.", "Tunnelling isn't calculated again for the mean values without four-phonon scattering and with one isotope of each element, but is held at 0.27 W/(m K).", "By the fitted force constants, the lowest optical mode at Γ is 69 cm⁻¹, with 76% of its kinetic energy on Ba and 11% on O; and the lowest mode of the waves that double the cell, at q = (1/2, 1/2, 1/2), is 38 cm⁻¹, with 73% of its kinetic energy on Ba and 18% on O. Under 40 cm⁻¹ the fit can be off by tens of cm⁻¹, and can hide a weak instability. A mode can be low because its atoms are heavy, so these shares needn't show which atom is held most loosely.", "A separate calculation of its harmonic spectrum, by frozen waves, found no imaginary mode at its own wavevectors."]}, "run_times": {"this_property": ["Drawing of randomly displaced supercells: 4 s on 4 vCPUs (Intel Xeon).", "r²SCAN+U single point, 146 runs (spin-polarised): from 12 s (63 atoms, 6 k-points) to 81 s (105 atoms, 12 k-points) on 16 vCPUs, summing to 93 min.", "PBEsol+U single point, 4 runs (21 atoms, spin-polarised): from 15 s (18 k-points, light settings) to 31 s (36 k-points) on 4 vCPUs (AMD EPYC), summing to 88 s.", "PBEsol+U single point (21 atoms, 144 k-points, spin-polarised): 34 s on 16 vCPUs (AMD EPYC).", "PBEsol+U search for the lowest filling of the orbitals, 2 runs (21 atoms, 12 k-points, spin-polarised, light settings): 17 to 18 s each on 4 vCPUs (AMD EPYC).", "PBEsol+U relaxation (21 atoms, 36 k-points, spin-polarised, 9 steps): 25 s on 16 vCPUs (AMD EPYC).", "PBEsol+U single point with band energies, 3 runs (21 atoms, 144 k-points, spin-polarised): from 20 s (bands at 15 k-points) to 65 s (bands at 158 k-points) on 16 vCPUs (AMD EPYC), summing to 2.0 min.", "PBEsol+U DFPT permittivity and Born charges with their ground state (21 atoms, 64 k-points, further k-points of its own for the field's response, spin-polarised): 47 s on 16 vCPUs (AMD EPYC).", "phono3py and FourPhonon, phonon Boltzmann transport with three-phonon scattering and randomly sampled four-phonon processes, after a fit of force constants to given forces (21 atoms, 245 three-phonon q-points): 14 min on 16 vCPUs (AMD EPYC).", "Together these used 30 vCPU-hours."]}}